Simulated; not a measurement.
{"formula": "La3Cu3Bi4", "space_group": "I-43d", "property": "band gap", "method": {"name": "HSE06, without phonons or spin–orbit coupling, but for the values that name the coupling", "program": "dft", "known_error": "In our tests on 56 compounds of Tl, Pb or Bi, HSE06 without spin–orbit coupling missed the measured gap by 0.5 eV on average, and was usually too wide."}, "notes": ["HSE06's band edges were sought on its k-mesh, at points where the ground state's bands lie at or near their edges, and where its own levels pointed to a narrower gap. So a place that symmetry doesn't fix is usually taken from those bands, and is only rough.", "The change that spin–orbit coupling makes to the gap is from HSE06 made self-consistent with it.", "The gap with the coupling is the one to compare with measurement.", "In our tests on 16 gaps under 4 eV, HSE06 with the coupling was 0.2 eV narrower than measured on average, and it can be 1 eV narrower in an ionic crystal.", "Coordinates of k are in the reciprocal axes of the conventional cell.", "The remaining notes are on the crystal's structure and ground state.", "The ground state's band edges weren't searched for again with spin–orbit coupling, so its gap with that may be too wide. The ground state's two gaps alone don't show whether spin–orbit coupling has inverted the bands."], "caution": "Some of these results are doubtful; see the notes after them.", "values": {"band_gap_eV": 0.53, "gap_type": "indirect", "valence_top_at": "near k = (0.22, 0, 0)", "conduction_bottom_at": "Γ", "least_direct_gap_eV": 0.6, "least_direct_gap_at": "Γ", "band_gap_with_spin_orbit_eV": 0.27, "least_direct_gap_with_spin_orbit_eV": 0.41}, "structure": {"cell": {"a": 10.024}, "sites": [["La", "12a", 0.375, 0, 0.25], ["Cu", "12b", 0.875, 0, 0.25], ["Bi", "16c", 0.0805, 0.0805, 0.0805]], "relaxed_in": "r²SCAN+rVV10", "starting_structure": "a calculated one from the Materials Project"}, "ground_state": {"method": "r²SCAN+rVV10", "program": "dft", "energy_above_hull_meV_per_atom": 8, "band_gap_eV": 0.45, "band_gap_with_spin_orbit_eV": 0.24, "magnetic_order": "none"}, "notes_on_the_results": {"notes": ["At their nearest, the two edges' k-points lie 0.14 Å⁻¹ apart.", "In so narrow a gap the coupling may have inverted the bands, which this calculation doesn't check."]}, "run_times": {"this_property": ["HSE06 single point with band energies, 2 runs (20 atoms): 29 s (2×2×2 k-mesh, bands at 1 k-point) and 1.8 min (3×3×3 k-mesh, bands at 3 k-points) on 16 vCPUs (AMD EPYC).", "HSE06+SOC single point with band energies, 2 runs (20 atoms, 3×3×3 k-mesh, bands at 1 k-point): 21 to 24 min each on 8 vCPUs (AMD EPYC).", "Together these used 6.6 vCPU-hours."]}}